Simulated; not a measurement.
{"formula": "Ge4Te3Se", "space_group": "R3m", "property": "point defect", "of": {"defect": "N on Te's site"}, "method": {"name": "r²SCAN+rVV10 supercell at one k-point, searched from several starting structures in PBEsol, corrected for its size, and set against HSE06's band edges", "program": "VASP 6.6.1, with our DFT code for the band edges and the permittivity, and pydefect 0.10.1 for the correction", "known_error": "Twenty-four acceptors' levels were 0.26 eV from measured ones on average, and mostly too deep; formation energies were 0.5 eV off for Schottky and Frenkel pairs, nearly all in halides, and a like calculation of neutral oxygen vacancies was 0.8 eV off."}, "notes": ["Only the nearest neighbours are listed, so longer bonds may be left out.", "The remaining notes are on the crystal's structure and ground state.", "The ground state's two gaps alone don't show whether spin–orbit coupling has inverted the bands."], "caution": "Some of these results are doubtful; see the notes after them.", "structure": {"cell": {"a": 8.236, "c": 10.785}, "sites": [["Ge", "3a", 0, 0, 0], ["Ge", "9b", 0.1575, 0.8425, 0.3335], ["Te", "9b", 0.1664, 0.8336, 0.802], ["Se", "3a", 0, 0, 0.4559]], "relaxed_in": "r²SCAN+rVV10", "starting_structure": "an ordered model of a disordered alloy, made by putting other elements into a structure from the Materials Project or the Crystallography Open Database and relaxing it with the learned potential PET-OMat"}, "values": {"stable_charges": null, "transition_levels": null, "formation_energy_with_fermi_level_at_valence_band_top_eV": null, "formation_energy_with_fermi_level_in_mid_gap_eV": null}, "ground_state": {"method": "r²SCAN+rVV10", "program": "our DFT code", "energy_above_hull_meV_per_atom": 47, "magnetic_order": "none"}, "notes_on_the_results": {"notes": ["Charges from +1 to −1 were calculated, in a supercell of 48 atoms whose images lie 10.2 Å apart. There, at one mean-value k-point, away from Γ, VASP relaxed six defect structures with PBEsol, and then, with r²SCAN+rVV10, the best at each charge that the defect held. A relaxation stops, often at its first step in the second functional, once it is predicted to gain under 4 meV more in the first or 8 meV in the second, and that gain is counted. One that runs out of steps may have up to 50 meV left. The size correction (after Kumagai and Oba) uses a static permittivity of 38 to 106 by axis, from our DFT code's perturbation theory with r²SCAN. That functional gives this crystal a direct gap of only 0.35 eV, so the permittivity is a rough one, from a coarse k-mesh that avoids the points of high symmetry.", "The band edges are HSE06's, by our DFT code, 0.5 eV apart. Aligned by the mean electrostatic potential, HSE06's valence-band top lies 0.07 eV below r²SCAN+rVV10's, and its conduction-band bottom 0.09 eV above r²SCAN+rVV10's, whose gap is 0.33 eV with the supercell's settings. These values leave out spin–orbit coupling, which narrows the ground state's gap by 0.06 eV. Unless it is said below, a deep level stays put while those edges move, so its depth changes by that edge's shift.", "The defect's levels aren't settled, since at a charge of +1 the whole cell rearranged. Started from the same rearrangement, the perfect supercell gains nothing that matters in PBEsol, so the rearrangement is the defect's own, and reaches too far for this cell.", "The study goes on without counting those runs of the defect, so none of the numbers below is settled. That leaves no calculated state at a charge of +1, though one there may be stable. It may lie far lower, so any formation energy below may be far too high, and any charge beyond those that were calculated is a guess. As the Fermi level rises through the gap, the defect's charge goes from 0 to −1. (0/−1) is shallow: no deeper state of its hole was found, and a hydrogen-like model with a calculated band mass of 0.18 free-electron masses binds it by under 0.01 eV.", "At a charge of −1, it has 3 Ge at 1.92 to 1.96 Å, where Te had 6 Ge at 2.79 to 3.19 Å, and lies 0.9 Å off the site, and one Ge atom has moved 0.8 Å towards the defect's site.", "Formation energy, not settled: 1.84 eV with the Fermi level in mid-gap (2.08 eV at the valence-band top and 1.60 eV at the conduction-band bottom), under the conditions of growth that favour the defect most, with chemical potentials, counted from the elements at 0 K, of −1.03 eV for N and −0.14 eV for Te, in equilibrium with elemental Ge, N₂ gas at 1000 K and 1 bar and solid GeSe from Alexandria. These energies put the crystal 47 meV per atom above its competing phases of other formulas, so it is taken as level with them, which narrows the chemical potentials' range or fixes them.", "At a charge of +1 at least one starting structure didn't settle, or rearranged the whole cell, and is left out.", "These further numbers aren't settled. A state at a charge of +1 isn't counted, since the whole cell rearranged, and some of the charge is in a band. If it is counted, then by r²SCAN+rVV10's own states, at +1 and −1, the uncounted state at a charge of +1 misses being stable by 0.29 eV. A carrier in a wide orbital is counted from its band edge there, and moves with it from r²SCAN to HSE06. The energy of so spread a hole depends on the cell. At its one k-point, the perfect crystal's highest filled level lies 0.11 eV below the valence-band top.", "The remaining notes are on the crystal's structure and ground state.", "In r²SCAN+rVV10, a gap as narrow as this crystal's is often half the real one, or less."]}, "run_times": {"this_property": ["Our DFT code, r²SCAN single point, 2 runs (8 atoms): 6 s (54 k-points) and 7 s (196 k-points) on 4 vCPUs (AMD EPYC).", "Our DFT code, r²SCAN single point with band energies, 4 runs (8 atoms, 108 k-points): from 9 s (bands at 28 k-points) to 20 s (bands at 101 k-points) on 4 vCPUs (AMD EPYC), summing to 49 s.", "Our DFT code, HSE06 single point with band energies (8 atoms, 80 k-points, bands at 3 k-points): 69 s on 16 vCPUs (AMD EPYC).", "Our DFT code, r²SCAN DFPT permittivity and Born charges with their ground state (8 atoms, 50 k-points): 2.4 min on 4 vCPUs (AMD EPYC).", "Our DFT code, r²SCAN DFPT Γ-point phonons with their ground state (8 atoms, 50 k-points): 22 s on 16 vCPUs (AMD EPYC).", "pydefect, finite-size charge corrections, 7 runs: 2 to 3 s each on 4 vCPUs (AMD EPYC), summing to 16 s.", "Its runs, timed or not, include those on the perfect crystal, and any on an element, but not those behind its hull of competing phases."]}}